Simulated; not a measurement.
{"material": "I4/mmm Pt₂Si(100) on C2/c Cu₆Sn₅(100)", "family": "joints between two conductors", "design": {"substrate": "Cu6Sn5", "film": "Pt2Si", "fit": 1}, "method": "One abrupt interface between two stoichiometric slabs in vacuum, at 0 K, with the film strained to the substrate. Indices are on the axes of each space group's standard setting. Each crystal was relaxed beforehand in r²SCAN+rVV10 in VASP. The learned potential PET-MAD ranked its faces and endings, and with D3 chose the arrangement, and but for magnetic metals and some other magnets set the film's thinning and inner displacements and each slab's far face, which DFT holds as they are. r²SCAN+rVV10 in our DFT code (PAW, 480 eV, dipole correction) relaxed up to 6 Å on each side of the interface, and the same atoms of each slab alone, for up to three pairs of endings. The values are those of the pair with the highest work of separation less the cost of its two cuts, which is the potential's less what the bare slabs gain in DFT.", "check_against_measurements": {"summary": "The works were compared with published values for 30 pairs. The 6 pairs of solid elements, whose values rest on estimated surface energies, were 0.27 J/m² off (root mean square), but the 24 of a metal on a carbide, nitride or boride, mostly measured as liquid drops and then raised by 28% (the median by which the solid metals' calculated surface energies exceed their liquids' measured surface tensions), were 1.3 J/m² too high on average, and their differences hardly beat predicting none (1.15 against 1.26 J/m²). The work functions of 41 faces, nearly all of elements, were 0.31 eV off, and 0.11 eV too low on average. Works between other compounds, and the distance, are unchecked. About a fifth of the library was added after this comparison: most of its magnets, ordered alloys and semimetals, every crystal of over 24 atoms, and those with Pr, Nd or a noble gas.", "properties": {"work of separation": {"bar": "missed, with an error in a change of 1.18 J/m², against a bar of 0.45 and 1.44 for predicting no change", "least_change_taken_as_resolved": "1.45 J/m²"}, "contact potential": {"bar": "missed, with an error in a change of 0.41 eV, against a bar of 0.30 and 0.82 for predicting no change", "least_change_taken_as_resolved": "0.45 eV"}}}, "warnings": ["Nothing tests how far the two crystals would react in time, or whether this interface could be grown. Other faces, endings or oxygen contents can give very different values."], "substrate": {"formula": "Cu6Sn5", "space_group": "C2/c", "lattice_lengths_A": [10.944, 7.237, 9.824], "face": "(100)", "cells_in_the_ending": 1, "outer_planes_before_relaxing": "Cu₂Sn₂, Cu₂Sn₂ at 1.2 Å, Cu₄Sn₂ at 2.3 Å", "on_the_relaxed_bare_face": "each element's outermost atom lies at a depth of 0.0 Å for Sn and 0.3 Å for Cu", "bare_work_function_eV": 4.64}, "film": {"formula": "Pt2Si", "space_group": "I4/mmm", "lattice_lengths_A": [3.938, 3.938, 5.954], "face": "(100)", "cells_in_the_ending": 1, "outer_planes_before_relaxing": "Pt₂Si, Pt₂Si at 2.0 Å", "on_the_relaxed_bare_face": "each element's outermost atom lies at a depth of 0.0 Å for Si and 0.2 Å for Pt", "note": "The lattice lengths are the unstrained crystal's, and the bare levels the strained film's.", "bare_work_function_eV": 5.35}, "fit": "3 cells of Pt₂Si(100) on 1 of Cu₆Sn₅(100), with [011] along [010], in 71.1 Å² and 120 atoms; the film is strained by +3.9% and −2.7% in the plane and −0.1% along its normal", "values": {"work_of_separation_J_per_m2": 2.29, "shortest_distance_across_A": 2.4, "contact_potential_eV": 0.71}, "standard_errors": {"work_of_separation_J_per_m2": 0.01, "contact_potential_eV": 0.05, "shortest_distance_across_A": 0.03}, "definitions": {"work_of_separation_J_per_m2": "The energy to part the interface into two relaxed slabs, with the film still strained.", "shortest_distance_across_A": "The shortest distance between an atom of the substrate and one of the film.", "contact_potential_eV": "The film's work function less the substrate's, on the bare faces that join.", "standard_errors": "Rough allowances for tied endings, a field in a slab, charge in r²SCAN's bands or a semimetal's gap on the k-mesh. They aren't statistical, and leave out the method's own error."}, "search": ["the learned potential PET-MAD, with D3's dispersion, relaxed 30 placings of 3 pairs of endings, and has a work of separation of 2.55 J/m² for this one", "Cu₆Sn₅ ends, before relaxing and in one cell of its face, in Cu₂Sn₂, Cu₂Sn₂ at 1.2 Å, Cu₄Sn₂ at 2.3 Å", "Pt₂Si ends, before relaxing and in one cell of its face, in Pt₂Si, Pt₂Si at 2.0 Å"], "other_endings": ["in the same DFT with Cu₆Sn₅ ending in Cu₂Sn₂, Cu₂Sn₂ at 1.1 Å, Cu₂Sn₂ at 2.2 Å, which ranks 0.00 J/m² behind: contact potential +0.78 eV and work of separation 2.30 J/m², with a bare work function of 4.58 eV for Cu₆Sn₅ and Si–Cu nearest across (its joined cell's furthest atom, of Pt, moved 0.95 Å)", "in the same DFT with Cu₆Sn₅ ending in Cu₂Sn₂, Cu₄Sn₂ at 1.2 Å, Cu₂Sn₂ at 2.3 Å, which ranks 0.02 J/m² behind: contact potential +0.81 eV and work of separation 2.28 J/m², with a bare work function of 4.54 eV for Cu₆Sn₅ and Si–Cu nearest across (its joined cell's furthest atom, of Cu, moved 0.70 Å)", "another pair of endings ties with the first, in this ranking or in the potential's alone, so its values could have come first"], "bonding": "shortest distance across 2.40 Å (Si–Cu, the film's atom first); contacts within 1.17 times their covalent radii and 0.7 Å of both atoms' shortest: Si–Cu 1.4 per nm² at 2.40 Å, Pt–Cu 9.8 per nm² at 2.55–2.80 Å, Pt–Sn 12.7 per nm² at 2.64–3.04 Å", "structure": {"cell_A": [[7.237, 0.0, 0.0], [0.0, 9.824, 0.0], [0.0, 0.0, 40.32]], "symbols": "Sn Sn Cu Cu Sn Sn Cu Cu Cu Cu Cu Cu Sn Sn Cu Cu Sn Sn Cu Cu Sn Sn Sn Sn Cu Cu Sn Sn Cu Cu Cu Cu Cu Cu Sn Sn Cu Cu Sn Sn Cu Cu Sn Sn Sn Sn Cu Cu Sn Sn Cu Cu Cu Cu Cu Cu Sn Sn Cu Cu Sn Sn Cu Cu Sn Sn Pt Pt Si Pt Pt Si Pt Pt Si Pt Pt Si Pt Pt Si Pt Pt Si Pt Pt Si Pt Pt Si Pt Pt Si Pt Pt Si Pt Pt Si Pt Pt Si Pt Pt Si Pt Pt Si Pt Pt Si Pt Pt Si Pt Pt Si Pt Pt Si", "substrate_atoms": 66, "positions_from_the_learned_potential_A": [[0.93, 9.19, 6.84], [6.29, 4.27, 6.84], [7.04, 6.81, 7.14], [0.19, 1.9, 7.15], [2.65, 2.72, 7.8], [4.59, 7.64, 7.8], [3.29, 0.07, 8.08], [3.94, 4.99, 8.08], [7.13, 8.18, 9.18], [0.1, 3.28, 9.18], [6.07, 5.74, 9.21], [1.17, 0.83, 9.21], [1.47, 5.64, 8.85], [5.76, 0.72, 8.85], [3.76, 6.35, 10.19], [3.48, 1.44, 10.19], [4.86, 3.68, 10.26], [2.38, 8.59, 10.26], [7.17, 9.6, 11.21], [0.07, 4.7, 11.21], [6.09, 7.15, 11.43], [1.15, 2.24, 11.43], [4.74, 0.23, 12.19], [2.5, 5.14, 12.19], [3.65, 7.62, 12.41], [3.59, 2.71, 12.41], [6.07, 3.63, 13.34], [1.17, 8.54, 13.34], [7.06, 1.01, 13.41], [0.18, 5.92, 13.41], [3.62, 9.01, 14.5], [3.62, 4.09, 14.5], [2.44, 6.55, 14.5], [4.79, 1.64, 14.5], [5.05, 6.55, 14.5], [2.18, 1.64, 14.5], [0.18, 7.18, 15.6], [7.06, 2.26, 15.6], [1.17, 4.56, 15.67], [6.07, 9.47, 15.67], [3.59, 0.57, 16.6], [3.65, 5.48, 16.6], [2.5, 7.96, 16.82], [4.74, 3.04, 16.82], [1.13, 1.04, 17.59], [6.09, 5.96, 17.57], [0.06, 8.41, 17.8], [7.18, 3.52, 17.78], [2.43, 4.47, 18.69], [4.81, 9.34, 18.72], [3.48, 1.82, 18.81], [3.75, 6.77, 18.83], [0.05, 9.76, 19.83], [7.17, 4.89, 19.84], [6.04, 7.36, 19.86], [1.2, 2.52, 19.83], [1.45, 7.33, 20.08], [5.79, 2.49, 19.92], [3.74, 7.94, 21.15], [3.44, 3.05, 20.97], [4.66, 5.43, 21.06], [2.5, 0.46, 21.03], [7.2, 1.37, 21.75], [7.11, 6.25, 21.86], [6.07, 8.89, 22.07], [1.22, 3.99, 22.18], [0.45, 4.47, 33.37], [2.71, 2.9, 33.37], [2.78, 5.32, 33.48], [4.01, 4.5, 31.46], [1.55, 6.15, 31.46], [6.4, 5.32, 31.57], [0.38, 4.51, 29.53], [2.77, 2.87, 29.53], [2.78, 5.33, 29.54], [3.95, 4.51, 27.59], [1.58, 6.15, 27.55], [6.38, 5.32, 27.59], [0.36, 4.59, 25.63], [2.75, 2.94, 25.62], [2.68, 5.39, 25.31], [3.85, 4.27, 23.34], [2.27, 6.57, 23.06], [6.1, 5.17, 23.73], [2.86, 7.74, 33.37], [5.12, 6.18, 33.37], [5.2, 8.6, 33.48], [6.42, 7.77, 31.46], [3.96, 9.42, 31.46], [1.58, 8.6, 31.57], [2.79, 7.78, 29.53], [5.18, 6.14, 29.53], [5.19, 8.6, 29.54], [6.41, 7.77, 27.58], [4.01, 9.41, 27.57], [1.62, 8.6, 27.6], [2.85, 7.8, 25.63], [5.05, 6.08, 25.67], [5.22, 8.55, 25.44], [6.91, 7.39, 24.14], [3.9, 9.45, 23.46], [1.6, 8.73, 23.78], [5.27, 1.19, 33.37], [0.3, 9.45, 33.37], [0.37, 2.05, 33.48], [1.6, 1.22, 31.46], [6.38, 2.88, 31.46], [3.99, 2.05, 31.57], [5.2, 1.23, 29.53], [0.36, 9.41, 29.53], [0.37, 2.05, 29.54], [1.61, 1.26, 27.6], [6.35, 2.88, 27.59], [3.98, 2.06, 27.56], [5.24, 1.17, 25.65], [0.39, 9.47, 25.75], [0.4, 2.11, 25.64], [1.63, 1.29, 23.66], [6.42, 2.84, 23.7], [4.07, 1.96, 23.74]], "relaxed_positions_A": [[0.93, 9.19, 6.84], [6.29, 4.27, 6.84], [7.04, 6.81, 7.14], [0.19, 1.9, 7.15], [2.65, 2.72, 7.8], [4.59, 7.64, 7.8], [3.29, 0.07, 8.08], [3.94, 4.99, 8.08], [7.13, 8.18, 9.18], [0.1, 3.28, 9.18], [6.07, 5.74, 9.21], [1.17, 0.83, 9.21], [1.47, 5.64, 8.85], [5.76, 0.72, 8.85], [3.76, 6.35, 10.19], [3.48, 1.44, 10.19], [4.86, 3.68, 10.26], [2.38, 8.59, 10.26], [7.17, 9.6, 11.21], [0.07, 4.7, 11.21], [6.09, 7.15, 11.43], [1.15, 2.24, 11.43], [4.74, 0.23, 12.19], [2.5, 5.14, 12.19], [3.65, 7.62, 12.41], [3.59, 2.71, 12.41], [6.07, 3.63, 13.34], [1.17, 8.54, 13.34], [7.06, 1.01, 13.41], [0.18, 5.92, 13.41], [3.62, 9.01, 14.5], [3.62, 4.09, 14.5], [2.44, 6.55, 14.5], [4.79, 1.64, 14.5], [5.05, 6.55, 14.5], [2.18, 1.64, 14.5], [0.18, 7.18, 15.6], [7.06, 2.26, 15.6], [1.17, 4.56, 15.67], [6.07, 9.47, 15.67], [3.59, 0.57, 16.6], [3.65, 5.48, 16.6], [2.5, 7.96, 16.82], [4.74, 3.04, 16.82], [1.14, 1.06, 17.56], [6.09, 5.98, 17.56], [0.06, 8.41, 17.8], [7.17, 3.53, 17.77], [2.43, 4.46, 18.68], [4.81, 9.32, 18.67], [3.47, 1.8, 18.79], [3.77, 6.75, 18.82], [0.03, 9.78, 19.82], [7.21, 4.88, 19.83], [6.04, 7.36, 19.86], [1.2, 2.5, 19.82], [1.46, 7.35, 20.01], [5.79, 2.49, 19.87], [3.74, 7.89, 21.18], [3.44, 3.04, 20.93], [4.71, 5.38, 21.02], [2.49, 0.45, 21.04], [7.2, 1.37, 21.75], [7.15, 6.24, 21.86], [6.07, 8.89, 22.1], [1.21, 3.94, 22.2], [0.45, 4.48, 33.4], [2.71, 2.92, 33.4], [2.79, 5.34, 33.51], [4.01, 4.51, 31.49], [1.55, 6.17, 31.49], [6.4, 5.34, 31.6], [0.38, 4.52, 29.56], [2.77, 2.88, 29.56], [2.78, 5.34, 29.57], [3.95, 4.52, 27.61], [1.59, 6.16, 27.57], [6.39, 5.34, 27.61], [0.36, 4.62, 25.64], [2.76, 2.96, 25.64], [2.67, 5.41, 25.29], [3.84, 4.29, 23.33], [2.26, 6.6, 23.1], [6.09, 5.18, 23.73], [2.86, 7.75, 33.4], [5.12, 6.19, 33.4], [5.2, 8.61, 33.51], [6.42, 7.79, 31.49], [3.96, 9.44, 31.49], [1.58, 8.61, 31.6], [2.79, 7.8, 29.56], [5.18, 6.16, 29.56], [5.2, 8.61, 29.57], [6.41, 7.79, 27.6], [4.01, 9.41, 27.6], [1.62, 8.61, 27.62], [2.87, 7.82, 25.65], [5.05, 6.08, 25.7], [5.22, 8.57, 25.44], [6.91, 7.4, 24.15], [3.9, 9.47, 23.48], [1.6, 8.76, 23.81], [5.27, 1.21, 33.4], [0.3, 9.47, 33.4], [0.37, 2.06, 33.51], [1.6, 1.24, 31.49], [6.38, 2.89, 31.49], [3.99, 2.06, 31.6], [5.2, 1.25, 29.56], [0.36, 9.43, 29.56], [0.37, 2.07, 29.57], [1.6, 1.29, 27.62], [6.35, 2.89, 27.61], [3.97, 2.06, 27.59], [5.21, 1.19, 25.68], [0.38, 9.49, 25.76], [0.38, 2.15, 25.64], [1.62, 1.31, 23.68], [6.39, 2.84, 23.71], [4.06, 1.98, 23.74]], "largest_force_eV_per_A": 0.014}, "run_times": ["structure search with the learned potential PET-MAD and D3 (120 atoms): 311 s on 16 vCPUs (AMD EPYC).", "r²SCAN+rVV10 relaxation of a slab in our DFT code, 7 runs (54 to 120 atoms): 71 to 351 s each on 16 vCPUs (AMD EPYC).", "r²SCAN+rVV10 single point of a slab in our DFT code, 7 runs (54 to 120 atoms): 71 to 636 s each on 16 vCPUs (AMD EPYC)."]}